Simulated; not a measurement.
{"formula": "RbCuF5", "space_group": "P4/mmm", "property": "relaxed structure and formation energy", "method": {"name": "r²SCAN", "program": "dft", "known_error": "On oxides and halides in our tests, it missed measured formation enthalpies by 0.07 eV per atom and volumes by 1% on average. Its competing phases and elements may have used any of our builds. Put on one zero, their energies agreed within 0.13 meV per atom in nine of ten, but about one magnetic run in fifty ended in another state."}, "notes": ["A learned potential took the relaxation's first steps, and DFT finished it. No distortion of lower symmetry was looked for, except any that an order of spins or orbitals brings, so the crystal may be unstable against one.", "The hull is built from a list of measured and predicted phases of these elements, in the same method. Most of those were relaxed by a learned potential and then loosely by DFT, which in a few left the potential's cell as it was.", "In our tests the cohesive energies of 22 transition metals missed by 0.4 eV per atom on average, and a compound carries its elements' errors in proportion.", "A label such as F1 counts that element's sites, in the structure's order.", "The formation energy is relative to bcc Rb, fcc Cu and F₂ molecules.", "Our list of phases has no other structure of this formula, so none was compared.", "Its gap is called direct or indirect in the zone of the magnetic cell, which is twice as large as the crystal's primitive cell and folds its bands.", "r²SCAN can choose the wrong magnetic order, or give one to a crystal that really has none."], "caution": "Some of these results are doubtful; see the notes after them.", "values": {"formation_energy_eV_per_atom": -1.88, "energy_above_hull_meV_per_atom": 21, "cohesive_energy_eV_per_atom": 3.17, "band_gap_eV": 0.8, "gap_is_direct": false, "least_direct_gap_eV": 0.83, "density_g_per_cm3": 3.53, "volume_Å3_per_atom": 16.42, "magnetic_order": "antiferromagnetic", "kind_of_order_is_decided_in_this_method": true, "net_moment_μB_per_formula_unit": 0.0, "dimensions_of_bonding": 3, "is_polar": false, "nearest_neighbours_Å": {"Cu–F": 1.76, "Rb–F": 2.85}, "neighbours": {"Rb": "8 F at 2.85 Å [distorted RbF₈ cube]", "Cu": "6 F (4 at 1.76 and 2 at 1.93 Å) [CuF₆ octahedron]", "F1": "2 Cu at 1.93 Å (180° apart)", "F2": "1 Cu at 1.76 Å and 2 Rb at 2.85 Å"}, "shortest_distances_of_other_pairs_Å": {"Rb–Rb": 3.87, "Cu–Cu": 3.87}, "lowest_mixture_of_other_formulas": [{"formula": "Rb2CuF6", "space_group": "I4/mmm", "share_of_atoms": 0.643, "formation_energy_eV_per_atom": -2.212, "structure_is_from": "the Materials Project"}, {"formula": "CuF3", "space_group": "R-3c", "share_of_atoms": 0.286, "formation_energy_eV_per_atom": -1.662, "structure_is_from": "our own calculations"}, {"formula": "F2", "space_group": "C2/c", "share_of_atoms": 0.071, "formation_energy_eV_per_atom": -0.048, "structure_is_from": "the Materials Project"}], "energy_above_that_mixture_meV_per_atom": 21}, "structure": {"cell": {"a": 5.45, "c": 3.869}, "sites": [["Rb", "1a", 0, 0, 0], ["Cu", "1d", 0.5, 0.5, 0.5], ["F", "1c", 0.5, 0.5, 0], ["F", "4k", 0.2718, 0.2718, 0.5]], "relaxed_in": "r²SCAN", "before_relaxation": {"source": "a calculated one from the Alexandria database", "space_group": "P4/mmm", "cell": {"a": 5.526, "c": 3.949}, "sites": [["Rb", "1a", 0, 0, 0], ["Cu", "1d", 0.5, 0.5, 0.5], ["F", "1c", 0.5, 0.5, 0], ["F", "4k", 0.2703, 0.2703, 0.5]]}}, "notes_on_the_results": {"notes": ["Through its 6 F, Cu shares corners with 2 Cu (Cu–F–Cu 180°). That count leaves out Rb.", "Without a U, the gap in r²SCAN of a compound with moments on an open d shell can be several times too narrow."]}, "run_times": {"relaxation_and_ground_state": ["The learned potential PET-MAD, first guess at the structure, which DFT may not use (7 atoms): 12 s on 4 vCPUs (AMD EPYC).", "r²SCAN single point, 14 runs: from 5 s (7 atoms, 216 k-points, light settings) to 17 s (14 atoms, 192 k-points, spin-polarised) on 4 vCPUs (Intel Xeon), summing to 2.3 min.", "r²SCAN single point (14 atoms, 160 k-points, spin-polarised, light settings): 9 s on 16 vCPUs (AMD EPYC).", "r²SCAN relaxation, 5 runs (7 atoms, 320 k-points, spin-polarised): from 7 s (2 steps) to 13 s (7 steps) on 16 vCPUs (Intel Xeon), summing to 50 s.", "r²SCAN single point with band energies, 2 runs (14 atoms, 192 k-points, spin-polarised): 11 s (bands at 14 k-points) and 28 s (bands at 59 k-points) on 16 vCPUs (Intel Xeon).", "Together these used 36 vCPU-minutes."]}}